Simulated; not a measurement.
{"material": "amorphous SiO₂/largely crystalline HfO₂ with an oxide layer of In", "family": "dipole layers between amorphous silica and largely crystalline hafnia", "design": {"dopant": "In", "codopant": null, "share": 50}, "added_cations_1e14_per_cm2": {"In": 7.26}, "method": "Learned potentials made this structure. NEP89 quenched the two films, and PET-MAD relaxed them, and then, with every mass set to 25 u, melted the middle of the stack at 5000 K, held it at 3200 K for 4.5 ps, cooled it to 1400 K in 9 ps and then to 100 K, and relaxed it. r²SCAN at 500 eV (PAW, Γ point, dipole correction) then relaxed it for up to 12 steps, towards 0.12 eV/Å. Atoms tagged 0 stayed where the potentials put them, and those tagged 2 moved as one body. The undoped stacks' and crystalline oxides' values were calculated beforehand in the DFT code, with the same PAW files. A threshold shift is the vacuum step of a blank, which is the same stack with a layer of HfO₂, less this stack's.", "check_against_measurements": "This method missed its check: for six elements, differences between mean shifts were 0.32 V off, where 0.25 was allowed and predicting no change gives 0.44. That supports a large change's direction, and not its size. The other quantities are unchecked. No measured shift was compared for In.", "limits": "There is no silicon channel, gate metal or fixed charge, and the layer was put at the interface by hand. The potentials have no explicit long-range electrostatics. PET-MAD's energies favour large dipoles more than r²SCAN's do, so it probably exaggerates differences between layers. The slab's free faces can set its gap. The melt's height is fixed by an assumed volume for each oxide, which the added thickness mostly repeats.", "note": "This is one small glass. Its step scatters from glass to glass by 0.6 to 1.2 V, depending on the layer, so only the mean of many is a prediction. A state's shares are as the DFT code divides it among the atoms, and another division would give other shares.", "zero_of_the_shifts": "The blank only adds HfO₂ to HfO₂, which should shift nothing, yet its vacuum step lies 0.26 ± 0.05 V from that of the stack with no layer, for an unknown cause. So the zero of these shifts is unsure by about that much, and those from the blank were mostly more negative than the measured ones. This layer's mean shift is negative from the blank and positive from the stack with no layer, so the calculation doesn't show which way it moves a threshold.", "threshold_shift_of_all_cells_V": {"mean": -0.026, "standard_error": 0.066, "cells": 124, "mean_from_the_stack_with_no_layer": 0.25}, "r2SCAN": {"vacuum_step_hafnia_less_silica_eV": -1.647, "slab_gap_eV": 3.123, "highest_filled_state_shares": {"O": 0.96, "Si": 0.02, "Hf": 0.0, "In": 0.02}, "lowest_empty_state_shares": {"O": 0.57, "Si": 0.05, "Hf": 0.04, "In": 0.34}, "threshold_shift_V": 0.02, "largest_force_left_eV_per_angstrom": 1.953, "dopants": {"In": {"effective_coordination_number": 4.44, "oxygen_bond_angstrom": 2.106, "share_of_its_oxygens_on_Si": 0.74, "share_of_its_oxygens_on_Hf": 0.33}}, "Si_O_Si_bridges": 37, "oxygens_on_one_Si": 22, "O_O_bonds": 0}, "structure_from_the_learned_potentials": {"cell_angstrom": [10.5, 10.5, 29.0], "elements": "O O O Si O Si Si Si O O O O O O Si O Si Si O O O O O O Si O Si O O Si Si Si O Si O O O Si Si O O O O O O O O Si O O O Si O Si O O O O O O Si O Si O Si O Si O Si O Si O O O O O O O Hf O O O O O O Hf Hf Hf O Hf O Hf O O Hf O O O O O O O O O O Hf O O Hf O O O O Hf O Hf Hf O O O O Hf O Hf O O Hf O O O Hf Hf O O Hf Hf Hf Hf O Hf Hf O O Hf In O In O O O O In O In O In In O In O O O In O", "tags": "10100011111111100111100011000101010111110011101110101110000000100111000011211211212212221111122212121121122211221111222221211221111121222221222111111111111111111111", "positions_angstrom": [[8.483, 9.521, 17.738], [4.009, 0.845, 5.835], [0.311, 10.385, 11.997], [4.506, 9.771, 5.95], [3.148, 3.468, 6.302], [2.521, 4.906, 6.899], [4.682, 5.931, 9.124], [9.356, 2.945, 9.304], [7.928, 0.506, 11.199], [0.959, 8.231, 15.678], [9.671, 4.418, 12.429], [0.053, 7.881, 13.097], [4.84, 7.092, 13.302], [9.926, 6.12, 14.972], [7.222, 1.934, 11.018], [4.399, 2.02, 8.195], [7.486, 9.611, 6.141], [4.884, 2.96, 9.45], [6.722, 2.531, 12.466], [3.826, 3.092, 10.722], [7.33, 8.505, 12.048], [7.993, 0.663, 6.0], [10.472, 0.589, 6.384], [8.596, 8.468, 5.727], [7.098, 9.554, 16.779], [6.329, 5.428, 11.782], [9.773, 7.464, 6.283], [3.448, 8.718, 5.239], [9.188, 4.302, 8.412], [3.444, 3.336, 12.276], [3.411, 1.947, 6.898], [0.569, 7.235, 14.488], [0.634, 7.739, 5.393], [0.191, 1.732, 15.177], [2.069, 1.305, 7.556], [3.907, 4.832, 12.785], [6.586, 0.587, 16.908], [7.566, 9.446, 10.788], [0.948, 8.928, 12.14], [9.935, 2.092, 13.801], [2.666, 6.396, 6.191], [0.243, 10.16, 8.78], [8.764, 8.82, 9.9], [5.493, 4.476, 9.148], [1.013, 3.192, 15.53], [9.349, 5.873, 6.21], [6.154, 9.639, 9.947], [5.768, 1.822, 13.65], [0.766, 8.268, 10.555], [8.902, 1.745, 8.278], [6.006, 1.952, 10.002], [9.834, 4.478, 6.924], [4.159, 6.291, 10.632], [8.542, 5.769, 15.818], [0.26, 2.639, 9.998], [1.863, 9.152, 7.079], [10.144, 7.732, 7.86], [6.03, 9.548, 5.368], [9.42, 3.087, 6.118], [0.948, 4.583, 7.073], [9.185, 1.55, 6.678], [3.348, 5.159, 8.256], [4.88, 5.99, 12.068], [7.209, 9.273, 7.704], [2.166, 7.961, 5.964], [1.5, 0.788, 15.121], [10.262, 8.68, 9.293], [8.82, 4.267, 16.481], [1.078, 0.036, 7.44], [4.611, 9.432, 7.548], [5.838, 8.989, 8.502], [5.655, 7.423, 8.891], [1.772, 6.098, 14.21], [3.041, 4.236, 19.708], [1.623, 4.247, 23.709], [5.803, 2.751, 18.003], [8.27, 4.538, 19.543], [4.062, 0.738, 23.759], [9.796, 0.733, 18.438], [8.49, 2.416, 18.28], [1.658, 2.501, 21.752], [8.474, 6.784, 17.071], [1.622, 0.747, 23.705], [6.875, 7.742, 23.71], [0.567, 0.751, 20.109], [5.5, 4.242, 22.236], [0.252, 4.244, 22.233], [8.168, 5.99, 23.333], [0.517, 4.239, 20.101], [6.994, 2.5, 19.638], [3.451, 9.534, 18.118], [1.827, 6.001, 19.593], [0.522, 2.457, 18.221], [4.065, 4.24, 23.76], [5.5, 0.74, 22.237], [9.313, 0.743, 23.761], [0.507, 9.53, 18.205], [1.66, 9.492, 21.751], [3.959, 7.879, 16.004], [9.316, 4.242, 23.759], [8.301, 7.681, 19.622], [0.491, 7.718, 20.047], [9.631, 2.495, 21.943], [3.942, 0.566, 16.025], [8.356, 0.547, 19.869], [8.166, 9.49, 23.335], [9.636, 9.495, 21.946], [4.383, 2.49, 21.946], [7.138, 9.421, 19.675], [3.11, 0.812, 19.737], [6.91, 5.993, 21.75], [9.634, 5.993, 21.94], [3.004, 7.716, 19.759], [1.968, 2.474, 19.639], [5.732, 7.771, 20.117], [9.823, 4.126, 18.371], [8.165, 2.492, 23.336], [4.385, 9.489, 21.943], [6.911, 9.487, 21.752], [6.874, 4.244, 23.706], [1.624, 7.741, 23.703], [4.304, 7.67, 18.108], [1.661, 5.989, 21.747], [9.826, 7.798, 18.265], [3.951, 4.312, 16.005], [4.385, 5.99, 21.943], [0.249, 0.746, 22.236], [5.809, 0.711, 19.859], [7.364, 5.62, 14.741], [5.768, 4.238, 20.102], [1.999, 9.535, 19.633], [4.502, 0.812, 17.993], [9.316, 7.74, 23.756], [9.566, 1.266, 16.268], [0.252, 7.741, 22.231], [5.503, 7.74, 22.236], [2.916, 5.989, 23.332], [2.915, 2.492, 23.334], [4.065, 7.739, 23.76], [6.925, 6.042, 19.645], [2.916, 9.489, 23.334], [6.908, 2.491, 21.753], [6.872, 0.741, 23.706], [4.353, 4.322, 18.116], [0.225, 1.872, 11.866], [4.19, 2.344, 13.38], [2.612, 9.48, 15.115], [6.288, 2.668, 14.902], [0.295, 5.955, 18.149], [5.762, 0.253, 13.559], [5.668, 5.97, 18.071], [3.747, 6.099, 14.947], [7.185, 8.812, 15.403], [3.04, 2.406, 15.591], [1.877, 3.145, 12.598], [0.562, 4.377, 13.851], [7.775, 4.688, 12.92], [2.351, 8.993, 13.011], [6.173, 8.751, 13.648], [3.254, 2.469, 17.839], [3.094, 6.01, 17.935], [8.275, 3.037, 10.526], [7.627, 2.37, 16.339], [6.058, 8.925, 17.911]]}, "structure_after_r2SCAN": {"cell_angstrom": [10.5, 10.5, 29.0], "elements": "O O O Si O Si Si Si O O O O O O Si O Si Si O O O O O O Si O Si O O Si Si Si O Si O O O Si Si O O O O O O O O Si O O O Si O Si O O O O O O Si O Si O Si O Si O Si O Si O O O O O O O Hf O O O O O O Hf Hf Hf O Hf O Hf O O Hf O O O O O O O O O O Hf O O Hf O O O O Hf O Hf Hf O O O O Hf O Hf O O Hf O O O Hf Hf O O Hf Hf Hf Hf O Hf Hf O O Hf In O In O O O O In O In O In In O In O O O In O", "tags": "10100011111111100111100011000101010111110011101110101110000000100111000011211211212212221111122212121121122211221111222221211221111121222221222111111111111111111111", "positions_angstrom": [[8.669, 9.747, 17.217], [4.009, 0.845, 5.835], [0.343, 10.44, 11.829], [4.506, 9.771, 5.95], [3.148, 3.468, 6.302], [2.521, 4.906, 6.899], [4.698, 5.942, 9.037], [9.454, 2.94, 9.232], [7.951, 0.408, 11.14], [1.043, 8.47, 15.508], [9.838, 5.432, 12.092], [-0.081, 8.135, 13.004], [4.657, 7.178, 13.084], [9.696, 6.744, 14.993], [7.325, 1.878, 10.899], [4.399, 2.02, 8.195], [7.486, 9.611, 6.141], [5.093, 3.003, 9.288], [6.495, 2.335, 12.168], [4.072, 3.111, 10.567], [7.309, 8.434, 12.086], [7.993, 0.663, 6.0], [10.472, 0.589, 6.384], [8.596, 8.468, 5.727], [7.245, 9.771, 16.354], [6.37, 5.737, 11.579], [9.773, 7.464, 6.283], [3.448, 8.718, 5.239], [9.188, 4.302, 8.412], [3.475, 3.42, 12.006], [3.411, 1.947, 6.898], [0.492, 7.481, 14.364], [0.634, 7.739, 5.393], [0.175, 1.986, 14.655], [2.069, 1.305, 7.556], [3.951, 4.853, 12.605], [6.632, 0.754, 16.625], [7.566, 9.367, 10.775], [0.943, 8.969, 11.985], [9.954, 2.451, 13.273], [2.666, 6.396, 6.191], [0.243, 10.16, 8.78], [8.764, 8.703, 9.915], [5.597, 4.549, 8.965], [1.01, 3.433, 15.011], [9.349, 5.873, 6.21], [6.138, 9.595, 9.973], [5.558, 1.736, 13.358], [0.782, 8.245, 10.47], [8.902, 1.745, 8.278], [6.365, 2.101, 9.646], [9.834, 4.478, 6.924], [4.063, 6.276, 10.488], [8.343, 6.092, 15.615], [0.466, 2.7, 9.662], [1.863, 9.152, 7.079], [10.144, 7.732, 7.86], [6.03, 9.548, 5.368], [9.42, 3.087, 6.118], [0.948, 4.583, 7.073], [9.185, 1.55, 6.678], [3.348, 5.159, 8.256], [4.838, 6.06, 11.897], [7.209, 9.273, 7.704], [2.166, 7.961, 5.964], [1.446, 0.998, 14.573], [10.253, 8.666, 9.256], [8.682, 4.509, 15.963], [1.078, 0.036, 7.44], [4.611, 9.432, 7.548], [5.838, 8.989, 8.502], [5.655, 7.423, 8.891], [1.602, 6.284, 14.055], [3.097, 4.535, 19.255], [1.714, 4.511, 23.204], [5.89, 3.007, 17.504], [8.325, 4.742, 19.097], [4.153, 1.002, 23.254], [9.891, 0.993, 17.933], [8.566, 2.672, 17.794], [1.749, 2.764, 21.247], [8.304, 6.776, 17.104], [1.713, 1.011, 23.2], [6.966, 8.005, 23.204], [0.664, 1.049, 19.61], [5.59, 4.505, 21.73], [0.342, 4.508, 21.728], [8.259, 6.254, 22.828], [0.564, 4.5, 19.578], [7.08, 2.83, 19.165], [3.712, 9.786, 17.798], [1.903, 6.252, 19.073], [0.576, 2.747, 17.698], [4.156, 4.504, 23.254], [5.59, 1.003, 21.731], [9.403, 1.007, 23.256], [0.664, 9.82, 17.755], [1.751, 9.756, 21.246], [4.091, 8.196, 15.595], [9.406, 4.506, 23.254], [8.452, 8.049, 19.244], [0.589, 7.984, 19.535], [9.722, 2.759, 21.438], [3.824, 0.807, 15.729], [8.491, 0.777, 19.356], [8.257, 9.754, 22.83], [9.727, 9.759, 21.44], [4.474, 2.754, 21.441], [7.24, 9.709, 19.205], [3.188, 1.111, 19.285], [7.0, 6.256, 21.245], [9.725, 6.256, 21.435], [3.084, 7.935, 19.292], [2.005, 2.752, 19.14], [5.824, 8.008, 19.61], [9.851, 4.395, 17.858], [8.256, 2.756, 22.831], [4.475, 9.753, 21.438], [7.002, 9.75, 21.247], [6.965, 4.508, 23.201], [1.715, 8.005, 23.198], [4.453, 7.91, 17.704], [1.751, 6.253, 21.242], [9.968, 8.077, 17.806], [3.976, 4.513, 15.625], [4.476, 6.254, 21.438], [0.339, 1.009, 21.731], [5.902, 0.991, 19.427], [7.213, 6.238, 14.48], [5.827, 4.475, 19.59], [2.141, 9.812, 19.169], [4.585, 1.125, 17.586], [9.407, 8.004, 23.25], [9.54, 1.526, 15.744], [0.342, 8.005, 21.726], [5.594, 8.003, 21.731], [3.006, 6.253, 22.826], [3.005, 2.755, 22.829], [4.155, 8.003, 23.254], [7.116, 6.384, 19.067], [3.007, 9.752, 22.828], [6.999, 2.754, 21.248], [6.962, 1.004, 23.201], [4.438, 4.571, 17.702], [0.356, 1.856, 11.467], [3.988, 2.316, 13.11], [2.643, 9.742, 14.783], [6.013, 2.577, 14.64], [0.358, 6.21, 17.638], [5.369, 0.159, 13.31], [5.728, 6.194, 17.599], [3.559, 6.328, 14.784], [7.398, 9.124, 14.94], [3.006, 2.657, 15.193], [1.873, 3.334, 12.111], [0.592, 4.567, 13.251], [8.035, 6.191, 12.585], [2.355, 8.989, 12.802], [5.893, 8.749, 13.588], [3.311, 2.764, 17.433], [3.167, 6.283, 17.406], [8.61, 2.827, 10.627], [7.578, 2.59, 15.9], [6.296, 8.979, 17.431]]}, "run_times": ["melt and quench of 2 cells with the learned potential PET-MAD, 64 runs (164 atoms): 2,241 to 4,167 s each on 4 vCPUs (AMD EPYC, Intel Xeon).", "r²SCAN relaxation, 127 runs (164 atoms): 98 to 1,196 s each on 16 vCPUs (AMD EPYC, Intel Xeon).", "HSE06 single point, 4 runs (164 atoms): 420 to 508 s each on 16 vCPUs (AMD EPYC)."]}